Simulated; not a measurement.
{"formula": "SbO2", "space_group": "Pna2_1", "property": "relaxed structure and ground state", "method": {"name": "B3LYP", "program": "dft", "in_general": "The crystal is relaxed with density functional theory in a plane-wave PAW code, using B3LYP, a hybrid functional that was fitted to molecules, with a fifth of exact exchange, with spin. DFT starts from a learned potential's guess (PET-MAD or PET-OMat) where that lies near the starting structure, and from the starting structure too where the guess goes far. A few collinear magnetic orders are tried wherever a moment survives, and the relaxation keeps the starting symmetry unless such an order lowers it. All this is at 0 K, for perfectly ordered crystals, without zero-point energy, spin–orbit coupling, a Hubbard U or long-range dispersion forces. Here r²SCAN relaxes each crystal first and searches its magnetic orders. B3LYP then relaxes it again on a coarser k-mesh, and its energy is corrected to the usual mesh by the change that r²SCAN shows between the two. In HSE06, where we tested it, that leaves an error of about 2 meV per atom in an insulator, and up to 20 in a metal. Where both functionals give a crystal no moments and a gap of over 0.15 eV, and r²SCAN shows that the coarser mesh displaces its structure, that is corrected in the same way.", "caveats": ["This is the usual orthorhombic Sb₂O₄. An early report has it as cubic."]}, "values": {"volume_Å3_per_atom": 13.56, "density_g_per_cm3": 6.28, "band_gap_eV": 3.54, "least_direct_gap_eV": 3.54, "magnetic_order": "none"}, "structure": {"cell": {"a": 5.544, "b": 4.906, "c": 11.965}, "sites": [["Sb", "4a", 0.0131, 0.045, 0], ["Sb", "4a", 0.1344, 0.5003, 0.2493], ["O", "4a", 0.0895, 0.7796, 0.8065], ["O", "4a", 0.1595, 0.6661, 0.4058], ["O", "4a", 0.1301, 0.2731, 0.6928], ["O", "4a", 0.176, 0.3372, 0.0951]], "relaxed_in": "B3LYP", "starting_structure": "a measured one from the Crystallography Open Database", "before_relaxation": {"space_group": "Pna2_1", "cell": {"a": 5.434, "b": 4.809, "c": 11.779}, "sites": [["Sb", "4a", 0.0225, 0.0358, 0], ["Sb", "4a", 0.1273, 0.5008, 0.2483], ["O", "4a", 0.0822, 0.7979, 0.8052], ["O", "4a", 0.1482, 0.668, 0.4076], ["O", "4a", 0.1512, 0.2946, 0.6912], ["O", "4a", 0.1825, 0.3428, 0.0952]]}}, "measured": ["Measured at an unlisted temperature: a = 5.434 Å, b = 4.809 Å and c = 11.779 Å (Amador et al., Inorganic Chemistry, 1988; COD 9012516). The relaxed volume is 5.7% larger. In the measured cell, the relaxed fractional coordinates put every atom within 0.16 Å of its measured place."], "notes_on_the_results": {"notes": ["Relaxed SbO₂: space group Pna2_1, 24 atoms in the primitive cell, 13.56 Å³ per atom, 6.28 g/cm³", "Neighbours: Sb1 has 6 O (4 at 2.04 to 2.26 and 2 at 2.69 to 2.90 Å) [1 more O at 3.32 Å]. Sb2 has 6 O at 1.96 to 2.05 Å [SbO₆ octahedron, angles 81 to 98°]. O1 has 3 Sb (1 at 1.97, 1 at 2.00 and 1 at 2.69 Å, the nearest two 138° apart). O2 has 3 Sb (2 at 2.05 and 1 at 2.22 Å). O3 has 3 Sb (1 at 1.96, 1 at 1.99 and 1 at 2.90 Å, the nearest two 139° apart). O4 has 3 Sb (1 at 2.02, 1 at 2.04 and 1 at 2.26 Å). The shortest Sb–Sb distance is 3.43 Å.", "Elemental Sb couldn't be calculated in B3LYP, so there is no formation energy.", "Magnetism: no moments.", "r²SCAN had relaxed the crystal to 13.04 Å³ per atom.", "Band gap (B3LYP): 3.54 eV, direct, at a point near k = (0, 0, 0.33). The valence bands are as high at Γ, to within 0.01 eV. On this structure r²SCAN's gap is 2.48 eV, and direct. Here k is in the reciprocal axes of the conventional cell."]}, "run_times": {"this_calculation": ["r²SCAN single point, 4 runs (24 atoms): from 8 s (18 k-points) to 47 s (32 k-points, spin-polarised) on 4 vCPUs, summing to 2.0 min.", "r²SCAN relaxation (24 atoms, 32 k-points, 6 steps): 10 s on 16 vCPUs (AMD EPYC).", "B3LYP relaxation (24 atoms, 18 k-points, 7 steps): 80 s on 16 vCPUs (AMD EPYC).", "r²SCAN single point with band energies (24 atoms, 36 k-points, bands at 70 k-points): 20 s on 16 vCPUs (Intel Xeon).", "r²SCAN single point with band energies (24 atoms, 36 k-points, bands at 13 k-points): 17 s on 4 vCPUs (AMD EPYC).", "B3LYP single point with band energies (24 atoms, 32 k-points, bands at 1 k-point): 60 s on 16 vCPUs (AMD EPYC).", "Together these used 54 vCPU-minutes."]}}